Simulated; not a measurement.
{"formula": "InSiSe3", "space_group": "P-31m", "property": "point defect", "of": {"defect": "In vacancy"}, "method": {"name": "HSE06 supercell at one k-point, with the atoms held where r²SCAN+rVV10 left them after a search in PBEsol, and corrected for its size", "program": "VASP 6.6.1, with our DFT code for the band gap and the permittivities, and pydefect 0.10.1 for the correction", "known_error": "This sort of defect wasn't checked systematically, but donors' levels deeper than 0.1 eV were 0.3 eV from measured ones on average, and anion vacancies' 0.5 eV."}, "notes": ["Charges from +3 to −3 were calculated, in a supercell of 60 atoms whose images lie 11.3 Å apart. There, at one mean-value k-point, away from Γ, VASP relaxed 30 defect structures with PBEsol, and then, with r²SCAN+rVV10, the best at each charge that the defect held. A relaxation stops, often at its first step in the second functional, once it is predicted to gain under 4 meV more in the first or 8 meV in the second, and that gain is counted. One that runs out of steps may have up to 50 meV left. The size correction (after Kumagai and Oba) uses a static permittivity of 6.4 to 16.7 by axis.", "The remaining notes are on the crystal's structure and ground state.", "The gap in r²SCAN+rVV10 is typically 20 to 30% too narrow, by our tests."], "caution": "Some of these results are doubtful; see the notes after them.", "structure": {"cell": {"a": 6.519, "c": 6.788}, "sites": [["In", "2c", "1/3", "2/3", 0], ["Si", "2e", 0, 0, 0.1677], ["Se", "6k", 0.3362, 0, 0.2608]], "relaxed_in": "r²SCAN+rVV10", "starting_structure": "a calculated one, made by putting other elements into a structure from the Materials Project or the Crystallography Open Database and relaxing it with the learned potential PET-OMat"}, "values": {"host_band_gap_eV": 1.64, "stable_charges": [3, 1, -1, -2, -3], "further_charges_may_be_stable": true, "transition_levels": [{"charges": "+3/+1", "above_valence_band_eV": 0.44, "below_conduction_band_eV": 1.2}, {"charges": "+1/-1", "above_valence_band_eV": 0.73, "below_conduction_band_eV": 0.91}, {"charges": "-1/-2", "above_valence_band_eV": 1.04, "below_conduction_band_eV": 0.59}, {"charges": "-2/-3", "above_valence_band_eV": 1.2, "below_conduction_band_eV": 0.43}]}, "ground_state": {"method": "r²SCAN+rVV10", "program": "our DFT code", "energy_above_hull_meV_per_atom": 0, "magnetic_order": "none"}, "notes_on_the_results": {"notes": ["VASP then ran HSE06 on seven of the defect's structures and on the perfect cell, with the atoms held. Those are the states that were stable in r²SCAN or might become so, and the hybrid hasn't tested any other charge. The valence-band top is the perfect cell's highest level, moved by r²SCAN's step from its k-point to the true top, and the gap of 1.6 eV is HSE06's by our DFT code.", "As the Fermi level rises through the gap, the defect's charge goes from +3 to +1, then −1, then −2, then −3. (+3/+1) lies 0.44 eV above the valence-band top and 1.20 eV below the conduction-band bottom. It takes more than one electron at once (negative U), and there the charge +2 lies at most 0.44 eV higher (as +1 with a free hole). (+1/−1) lies 0.73 eV above the valence-band top and 0.91 eV below the conduction-band bottom. It takes more than one electron at once (negative U), and there the charge 0 lies 0.30 eV higher. (−1/−2) lies 1.04 eV above the valence-band top and 0.59 eV below the conduction-band bottom. (−2/−3) lies 1.20 eV above the valence-band top and 0.43 eV below the conduction-band bottom.", "Counting from the valence-band top, the study from r²SCAN+rVV10's energies, in the same gap, has (+3/+1) at 0.35 eV; (+1/−1) at 0.70 eV; (−1/−2) at 0.74 eV; (−2/−3) at 1.33 eV.", "At a charge of +1, one Se atom nearby moves 2.5 Å, into the empty site, and then has 4 Se at 2.67 to 2.79 Å. At a charge of −1, one Se atom nearby moves 1.0 Å away from the site, and then has 1 Si at 2.40 Å, 1 Se at 2.70 Å and 1 In at 2.73 Å, while one other Se atom moves 0.8 Å away from the site. At a charge of +3, one Se atom nearby moves 2.9 Å, into the empty site, and then has 4 Se at 2.68 to 2.79 Å. At a charge of −2, with one unpaired electron and 64% of the atoms' spin on four Se, its 6 nearest Se (at first 2.80 Å away) move about 0.05 Å outwards. At a charge of −3, its 6 nearest Se (at first 2.80 Å away) move about 0.05 Å outwards.", "At a charge of +1 and +3 it has in effect become Se on In's site beside a vacancy of Se. No barrier to that change was calculated, so a plain vacancy may persist, with other levels. Only the nearest neighbours are listed, so longer bonds may be left out.", "The study in r²SCAN has these doubts, which the hybrid hasn't tested. Two or more of the vacancy's holes can bond the anions around it in many ways, and the search began from few of those. In our tests on cations' vacancies a wider one lowered some states by over 1 eV, and changed the stable charges of 25 of 38, mostly by adding a positive one low in the gap. So at the charges that hold that many holes the energy may be too high, and a stable charge or a level may be missing or wrong.", "The charge −2 is stable by only 0.08 eV, which is within this method's error, so it may not be stable at all."]}, "run_times": {"this_property": ["Our DFT code, r²SCAN single point, 2 runs (10 atoms): 7 s (4×4×4 k-mesh) and 15 s (192 k-points) on 4 vCPUs (Intel Xeon).", "Our DFT code, r²SCAN single point with band energies, 4 runs (10 atoms): from 7 s (4×4×4 k-mesh, bands at 15 k-points) to 13 s (4×4×4 k-mesh, bands at 55 k-points) on 4 vCPUs, summing to 40 s.", "Our DFT code, HSE06 single point with band energies (10 atoms, 4×4×4 k-mesh, bands at 3 k-points): 64 s on 16 vCPUs (AMD EPYC).", "Our DFT code, r²SCAN DFPT Γ-point phonons, permittivity and Born charges with their ground state (10 atoms, 4×4×4 k-mesh, 6×6×6 k-mesh for the density and further k-points of its own for the field's response): 80 s on 16 vCPUs (AMD EPYC).", "pydefect, finite-size charge corrections, 50 runs: 2 to 4 s each on 4 vCPUs, summing to 2.6 min.", "Its runs, timed or not, include those on the perfect crystal, and the semilocal search for the defect's structures."]}}